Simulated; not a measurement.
{"formula": "Co5Ir", "space_group": "Pmmn", "property": "magnetic ground state among collinear orders", "method": {"name": "r²SCAN", "program": "dft", "known_error": "On metals of V to Ni other than oxides and halides in our tests, it told rightly whether a magnet has a net moment or is an antiferromagnet in 82 of 96, made strong magnets' net moments 14% too large on average, and gave moments to 13 of 22 that have no magnetic order. Its competing phases and elements may have used any of our builds. Put on one zero, their energies agreed within 0.13 meV per atom in nine of ten, but about one magnetic run in fifty ended in another state."}, "notes": ["The moments are spins alone, and a site's is that within a sphere whose radius is about 0.4 of its atom's shortest bond.", "A label such as Co1 counts that element's sites, in the structure's order.", "The values with spin–orbit coupling rest on a further run, with no atom moved and the spins started along c. All the others leave it out.", "Moments that are too large can reverse the polarisation's sign, as they do in iron.", "r²SCAN puts the magnetic metals Cr, Fe and Co too low in energy beside many of their compounds, so one that has been made can seem unstable, most of all where that element is among its competing phases.", "In our tests r²SCAN made most magnetic metals' net moments too large, a few by over half. A weak moment can be several times too large, and even a large one may not be real.", "The magnetic orders were compared without spin–orbit coupling, which is strong on Ir, and can change which is lowest."], "caution": "Some of these results are doubtful; see the notes after them.", "structure": {"origin_choice": 2, "cell": {"a": 3.587, "b": 7.627, "c": 5.1}, "sites": [["Co", "2a", 0.25, 0.25, 0.124], ["Co", "4e", 0.25, 0.5814, 0.1189], ["Co", "4e", 0.25, 0.5834, 0.6339], ["Ir", "2a", 0.25, 0.25, 0.6234]], "relaxed_in": "r²SCAN", "starting_structure": "a calculated one from the Alexandria database"}, "values": {"magnetic_order": "ferromagnetic", "kind_of_order_is_decided_in_this_method": true, "net_moment_μB_per_formula_unit": 10.43, "magnetisation_T": 1.74, "site_moments_μB": {"Co1": 2.03, "Co2": 2.01, "Co3": 2.03, "Ir": 0.83}, "spin_polarisation_at_fermi_level_percent": -66, "with_spin_orbit": {"sizes_of_spin_moments_μB": {"Co": 2.03, "Ir": 0.83}, "net_spin_moment_μB_per_formula_unit": 10.44}, "without_it_on_the_same_k_points": {"sizes_of_spin_moments_μB": {"Co": 2.04, "Ir": 0.86}, "net_spin_moment_μB_per_formula_unit": 10.52}, "list_of_orders": [{"order": "parallel spins", "energy_meV_per_magnetic_atom": 0}, {"order": "spins opposed in none of the Co2–Co3 pairs at 2.48 Å, none of the Co2–Co2 pairs at 2.50 Å, none of the Co1–Co3 pairs at 2.52 Å, none of the Co3–Co3 pairs at 2.55 Å and half of the Co1–Ir pairs at 2.55 Å (0.2 μB on Ir)", "energy_meV_per_magnetic_atom": 94}, {"order": "spins opposed in none of the Co2–Co3 pairs at 2.48 Å, none of the Co2–Co2 pairs at 2.50 Å, half of the Co1–Co3 pairs at 2.52 Å and all of the Co3–Co3 pairs at 2.55 Å (0.1 μB on Ir)", "energy_meV_per_magnetic_atom": 188}, {"order": "spins opposed in all of the Co2–Co3 pairs at 2.48 Å, all of the Co2–Co2 pairs at 2.50 Å, none of the Co1–Co3 pairs at 2.52 Å, none of the Co3–Co3 pairs at 2.55 Å and half of the Co1–Ir pairs at 2.55 Å", "energy_meV_per_magnetic_atom": 207}]}, "ground_state": {"method": "r²SCAN", "program": "dft", "energy_above_hull_meV_per_atom": 15}, "notes_on_the_results": {"notes": ["By their coarse meshes of k-points, the list's energies can be several meV off.", "The polarisation is averaged over about 0.1 eV, and is negative since it favours the minority spin.", "This is the lowest state found from 40 collinear starts. The list's distances and energies, per Co, are from rougher runs with fewer k-points, on the structure relaxed from parallel spins. With the two compared states relaxed and with the full k-points, the best other state lies 86 meV per Co higher. The list leaves out further states, from +197 up."]}}